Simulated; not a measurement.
{"formula": "Cs6SrCl8", "space_group": "R-3", "property": "effective masses", "method": {"name": "r²SCAN+rVV10 without spin–orbit coupling or phonons, as the bare bands' conductivity masses, averaged over each edge's carriers at 300 K", "program": "The DFT code and BoltzTraP2 26.3.1", "known_error": "We have no test on bands as narrow as its holes', whose masses depend strongly on the functional, and whose real carriers often hop as small polarons, while in our tests the electrons' masses of 12 semiconductors were 8% off HSE06's."}, "notes": ["A carrier's mass is the harmonic mean over directions.", "The distance to the next band is the least at one k-point, among the states within 0.1 eV of the edge.", "Spin–orbit coupling splits a degenerate valence top, and can make the holes' density-of-states mass lighter.", "Coordinates of k are in the reciprocal axes of the conventional cell.", "The remaining notes are on the crystal's structure and ground state.", "The gap of a halide in r²SCAN+rVV10 is typically 25 to 35% too narrow, by our tests."], "values": {"electron_mass_mₑ": 0.5, "electron_density_of_states_mass_mₑ": 0.49, "effective_density_of_conduction_states_at_300_K_per_cm3": 8.5e+18, "conduction_bottom_at": "Γ", "distance_to_the_next_conduction_band_eV": 0.86, "hole_mass_mₑ": 13, "hole_masses_by_direction_mₑ": {"in the ab plane": 9.8, "along c": 33}, "hole_density_of_states_mass_mₑ": 14, "effective_density_of_valence_states_at_300_K_per_cm3": 1.3e+21, "valence_top_at": "zone-boundary point k = (0, 0, 1.5)", "distance_to_the_next_valence_band_eV": 0.0}, "structure": {"cell": {"a": 9.925, "c": 19.985}, "sites": [["Cs", "18f", 0.0171, 0.4102, 0.9167], ["Sr", "3a", 0, 0, 0], ["Cl", "6c", 0, 0, 0.3438], ["Cl", "18f", 0.008, 0.2455, 0.0806]], "relaxed_in": "r²SCAN+rVV10", "starting_structure": "a calculated one from the Alexandria database"}, "ground_state": {"method": "r²SCAN+rVV10", "program": "dft", "energy_above_hull_meV_per_atom": 37, "magnetic_order": "none"}, "notes_on_the_results": {"notes": ["Two bands meet at the valence top, to within 5 meV."]}, "run_times": {"this_property": ["r²SCAN+rVV10 single point with band energies, 5 runs (15 atoms, 3×3×3 k-mesh): from 11 s (bands at 23 k-points) to 55 s (bands at 320 k-points) on 16 vCPUs (Intel Xeon), summing to 2.7 min.", "BoltzTraP2, band interpolation and Boltzmann transport (15 atoms, 10 bands, 249 irreducible k-points): 5 s on 4 vCPUs (Intel Xeon).", "Together these used 44 vCPU-minutes."]}}